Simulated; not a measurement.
{"formula": "Y3CuGeSe7", "space_group": "P6_3", "property": "self-trapping of a carrier as a small polaron", "of": {"carrier": "electron"}, "method": {"name": "r²SCAN supercell at one k-point, searched from several distortions in PBEsol, with the carrier's self-interaction avoided by taking its energy from an orbital of the distorted, neutral cell and its forces from a run with a twentieth of it", "program": "VASP 6.6.1, with our DFT code for the permittivities", "known_error": "In 34 cases in oxides and halides, of which only three were free holes, it agreed with measurement on whether a carrier traps itself."}, "notes": ["A starting distortion around a single atom was calculated for Y and Ge, and for no other element.", "Only a few of the crystal's bonds and sites were distorted, so a trap elsewhere isn't ruled out.", "The remaining notes are on the crystal's structure and ground state.", "r²SCAN puts Cu's and Ag's filled d levels too high, so such a compound's gap is typically 0.6 to 1.1 eV too narrow, and can close."], "values": {"trapping_energy_eV": 0.0}, "structure": {"cell": {"a": 10.267, "c": 6.18}, "sites": [["Y", "6c", 0.1406, 0.3573, 0], ["Cu", "2a", 0, 0, 0.4282], ["Ge", "2b", "1/3", "2/3", 0.5832], ["Se", "2b", "1/3", "2/3", 0.2038], ["Se", "6c", 0.0938, 0.5724, 0.7456], ["Se", "6c", 0.1064, 0.2615, 0.4491]], "relaxed_in": "r²SCAN", "starting_structure": "a calculated one from the Materials Project"}, "ground_state": {"method": "r²SCAN", "program": "our DFT code", "energy_above_hull_meV_per_atom": 9, "magnetic_order": "none"}, "notes_on_the_results": {"notes": ["The supercell has 48 atoms, and its images lie 10.3 Å apart. In that cell, at one mean-value k-point, away from Γ, VASP relaxed two starting distortions with PBEsol, in which none bound the electron, and then the likeliest of them with r²SCAN. In r²SCAN, at that k-point, the undistorted cell's lowest empty orbital is 50% on Se, 25% on Ge and 22% on Y, counting only what lies within spheres about the atoms, which would miss much of it if it is s-like.", "No self-trapped electron was found. From the likeliest starting structure it spread too far to count as localised in both functionals, even when the forces that it exerts on the atoms were artificially increased. So the trapping energy is given as 0. A large polaron, wider than the cell, isn't ruled out."]}, "run_times": {"this_property": ["Our DFT code, r²SCAN single point (24 atoms, 36 k-points): 33 s on 4 vCPUs (AMD EPYC).", "Our DFT code, r²SCAN DFPT Γ-point phonons, permittivity and Born charges with their ground state (24 atoms, 45 k-points, further k-points of its own for the field's response): 3.3 min on 16 vCPUs (AMD EPYC)."]}}